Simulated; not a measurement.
{"formula": "Sr2LaMg9", "space_group": "R-3m", "property": "relaxed structure and formation energy", "method": {"name": "r²SCAN", "program": "dft", "known_error": "On alloys and other crystals with few anions or none in our tests, it missed measured formation enthalpies by 0.05 eV per atom and volumes by 1.5% on average. Its competing phases and elements may have used any of our builds. Put on one zero, their energies agreed within 0.13 meV per atom in nine of ten, but about one magnetic run in fifty ended in another state."}, "notes": ["A learned potential took the relaxation's first steps, and DFT finished it. No distortion of lower symmetry was looked for, except any that an order of spins or orbitals brings, so the crystal may be unstable against one.", "The hull is built from a list of measured and predicted phases of these elements, in the same method. Most of those were relaxed by a learned potential and then loosely by DFT, which in a few left the potential's cell as it was.", "The states at the Fermi level are averaged over about 0.1 eV.", "A label such as Mg1 counts that element's sites, in the structure's order.", "The formation energy is relative to fcc Sr (ferromagnetic in r²SCAN, unlike the real metal; the moments lower that metal by about 8 meV per Sr atom), double hcp La and hcp Mg.", "Our list of phases has no other structure of this formula, so none was compared."], "values": {"formation_energy_eV_per_atom": -0.084, "energy_above_hull_meV_per_atom": 30, "cohesive_energy_eV_per_atom": 1.99, "band_gap_eV": 0.0, "states_at_fermi_level_per_eV_per_atom": 0.67, "unenhanced_sommerfeld_coefficient_mJ_per_K2_per_mol_of_atoms": 1.59, "density_g_per_cm3": 2.56, "volume_Å3_per_atom": 28.78, "magnetic_order": "none", "dimensions_of_bonding": 3, "is_polar": false, "nearest_neighbours_Å": {"Mg–Mg": 3.05, "La–Mg": 3.62, "Sr–Mg": 3.64}, "neighbours": {"Sr": "12 Mg (6 at 3.64, 3 at 3.70 and 3 at 3.82 Å), 3 Sr at 3.92 Å and 1 La at 4.32 Å", "La": "18 Mg (6 at 3.62 and 12 at 3.99 Å) and 2 Sr at 4.32 Å", "Mg1": "6 Mg at 3.18 Å and 6 Sr at 3.70 Å [icosahedron]", "Mg2": "9 Mg (3 at 3.05, 3 at 3.06 and 3 at 3.62 Å) and 3 La at 3.62 Å", "Mg3": "7 Mg at 3.05 to 3.18 Å, 3 Sr (2 at 3.64 and 1 at 3.82 Å) and 2 La at 3.99 Å [icosahedron]"}, "lowest_mixture_of_other_formulas": [{"formula": "SrMg2", "space_group": "P6_3/mmc", "share_of_atoms": 0.5, "formation_energy_eV_per_atom": -0.111, "structure_is_from": "the Materials Project"}, {"formula": "La2Mg17", "space_group": "P6_3/mmc", "share_of_atoms": 0.288, "formation_energy_eV_per_atom": -0.093, "structure_is_from": "the Materials Project"}, {"formula": "LaMg3", "space_group": "Fm-3m", "share_of_atoms": 0.212, "formation_energy_eV_per_atom": -0.152, "structure_is_from": "the Materials Project"}], "energy_above_that_mixture_meV_per_atom": 30}, "structure": {"cell": {"a": 6.269, "c": 30.446}, "sites": [["Sr", "6c", 0, 0, 0.1418], ["La", "3a", 0, 0, 0], ["Mg", "3b", 0, 0, 0.5], ["Mg", "6c", 0, 0, 0.3337], ["Mg", "18h", 0.1661, 0.8339, 0.2524]], "relaxed_in": "r²SCAN", "before_relaxation": {"source": "a calculated one from the Alexandria database", "space_group": "R-3m", "cell": {"a": 6.27, "c": 30.463}, "sites": [["Sr", "6c", 0, 0, 0.1417], ["La", "3a", 0, 0, 0], ["Mg", "3b", 0, 0, 0.5], ["Mg", "6c", 0, 0, 0.3338], ["Mg", "18h", 0.166, 0.834, 0.2525]]}}, "notes_on_the_results": {"notes": ["The relaxed crystal is itself among the listed phases, one from Alexandria.", "No moments survive from a start with parallel spins. The first, coarse run had moments, which died in the relaxation."]}, "run_times": {"relaxation_and_ground_state": ["The learned potential PET-MAD, first guess at the structure, which DFT may not use (12 atoms): 13 s on 4 vCPUs (AMD EPYC).", "r²SCAN single point, 4 runs (12 atoms): from 9 s (108 k-points, light settings) to 22 s (108 k-points, spin-polarised, light settings) on 4 vCPUs (AMD EPYC), summing to 69 s.", "r²SCAN relaxation, 3 runs (12 atoms, 5 steps): from 13 s (256 k-points) to 16 s (108 k-points, spin-polarised) on 16 vCPUs (AMD EPYC), summing to 43 s.", "r²SCAN single point with band energies (12 atoms, 196 k-points, bands at 88 k-points): 12 s on 16 vCPUs (AMD EPYC).", "Together these used 20 vCPU-minutes."]}}